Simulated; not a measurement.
{"formula": "Fe4Al3", "space_group": "I4/mmm", "property": "vacancy", "of": {"defect": "Fe vacancy", "site": ["Fe", "4e", 0, 0, 0.1385], "charge": 0}, "method": {"name": "r²SCAN supercell, relaxed in a fixed cell", "program": "dft", "known_error": "In 25 pure metals the vacancy's energy was 0.3 eV from the measured one on average and up to 1.1 eV off; no alloy or metallic compound was checked, and of magnetic compounds only two oxides, whose O vacancies were 0.3 and 0.9 eV too high."}, "notes": ["It is in an antiferromagnetic supercell of 112 atoms that repeats every 8.6 Å.", "In the compound the chemical potential of Fe is at most its element's, and wherever it is lower, the vacancy costs less by as much.", "An element's sites are numbered in the order in which the structure lists them.", "The remaining notes are on the crystal's structure and ground state.", "r²SCAN puts the magnetic metals Cr, Fe and Co too low in energy beside many of their compounds, so one that has been made can seem unstable, most of all where that element is among its competing phases.", "r²SCAN can give a metal moments that are too large, or that the real one lacks, and can choose the wrong order."], "structure": {"cell": {"a": 3.05, "c": 19.151}, "sites": [["Fe", "4e", 0, 0, 0.1385], ["Fe", "4e", 0, 0, 0.4268], ["Al", "2a", 0, 0, 0], ["Al", "4e", 0, 0, 0.2931]], "relaxed_in": "r²SCAN", "starting_structure": "a calculated one from the Alexandria database"}, "values": {"formation_energy_with_its_atom_put_in_its_element_eV": 1.57, "the_same_with_no_atom_moved_eV": 1.76, "element_as": "ferromagnetic bcc Fe (space group Im-3m)", "change_of_net_moment_muB": 2.1}, "ground_state": {"method": "r²SCAN", "program": "dft", "energy_above_hull_meV_per_atom": 38, "magnetic_order": "antiferromagnetic"}, "notes_on_the_results": {"notes": ["Of the sites that DFT relaxed, the cheapest is Fe1.", "Relaxing moves the nearest atoms: 4 Fe by 0.02 Å inwards; 6 Al by between 0.12 Å inwards and 0.10 Å outwards.", "A learned potential (PET-OMat) gave DFT its first guesses, and found no other low minimum by pushing the atoms around this vacancy. Also relaxed: Fe2, 0.07 eV higher (its largest move is Fe's 0.05 Å)."]}, "run_times": {"this_property": ["Choice of a supercell: 2 s on 16 vCPUs (AMD EPYC).", "The learned potential PET-OMat, relaxations of a supercell with a vacancy (111 atoms, 2 defect positions): 63 s on 16 vCPUs (AMD EPYC).", "r²SCAN relaxation in a fixed cell, 3 runs (16 k-points, spin-polarised, 4 steps): from 2.7 min to 4.1 min (both of those: 111 atoms) on 16 vCPUs (Intel Xeon), summing to 9.6 min.", "r²SCAN single point (14 atoms, 800 k-points, spin-polarised): 11 s on 16 vCPUs (AMD EPYC).", "r²SCAN single point (14 atoms, 128 k-points, spin-polarised): 9 s on 4 vCPUs (Intel Xeon 6975P-C).", "r²SCAN single point, 3 runs (111 atoms, spin-polarised): from 2.9 min (16 k-points) to 9.4 min (100 k-points) on 16 vCPUs (Intel Xeon), summing to 18 min.", "r²SCAN single point (111 atoms, 16 k-points, spin-polarised): 6 s on one H100 GPU.", "Together these used 7.8 vCPU-hours and 6 s of an H100.", "Its runs, timed or not, include those on the perfect crystal, but not any shared ones behind its element's energy."]}}